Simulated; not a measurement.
{"formula": "HfCo4Sn6", "space_group": "I-42m", "property": "relaxed structure and formation energy", "method": {"name": "r²SCAN", "program": "dft", "known_error": "On magnetic metals in our tests, it missed measured formation enthalpies by 0.08 eV per atom and volumes by 2% on average. Its competing phases and elements may have used any of our builds. Put on one zero, their energies agreed within 0.13 meV per atom in nine of ten, but about one magnetic run in fifty ended in another state."}, "notes": ["A learned potential took the relaxation's first steps, and DFT finished it. No distortion of lower symmetry was looked for, except any that an order of spins or orbitals brings, so the crystal may be unstable against one.", "The values with spin–orbit coupling rest on a further run, with no atom moved and the spins started along c. All the others leave it out.", "The hull is built from a list of measured and predicted phases of these elements, in the same method. Most of those were relaxed by a learned potential and then loosely by DFT, which in a few left the potential's cell as it was.", "In our tests the cohesive energies of 22 transition metals missed by 0.4 eV per atom on average, and a compound carries its elements' errors in proportion.", "The states at the Fermi level are averaged over about 0.1 eV.", "A label such as Sn1 counts that element's sites, in the structure's order.", "The formation energy is relative to hcp Hf, ferromagnetic fcc Co (lower in r²SCAN than its usual form) and grey Sn.", "Our list of phases has no other structure of this formula, so none was compared.", "r²SCAN puts the magnetic metals Cr, Fe and Co too low in energy beside many of their compounds, so one that has been made can seem unstable, most of all where that element is among its competing phases. In our tests, the formation energies of CoSb, Co₂P, Zr₂Co, HfCo₂, FeGe, FeSi and Cr₃Si lay about 0.1 to 0.2 eV per atom above measured ones, but those of Pt's alloys with Cr or Fe (CrPt₃, FePt, FePt₃ and Fe₃Pt) lay about as far below. r²SCAN puts grey tin, the reference for Sn, about 0.1 eV per atom too far below white tin, the metal (against the real difference in Mehl et al., arXiv:2010.07168). So a metal's formation energy can be about 0.1 eV too high for each Sn atom, as our fit to measured intermetallics also finds, with a wide scatter. That changes its energy above the hull only where elemental Sn is a competing phase."], "caution": "Some of these results are doubtful; see the notes after them.", "values": {"formation_energy_eV_per_atom": 0.023, "energy_above_hull_meV_per_atom": 165, "cohesive_energy_eV_per_atom": 4.05, "band_gap_eV": 0.0, "states_at_fermi_level_per_eV_per_atom": 0.47, "unenhanced_sommerfeld_coefficient_mJ_per_K2_per_mol_of_atoms": 1.1, "density_g_per_cm3": 9.3, "volume_Å3_per_atom": 18.29, "magnetic_order": "ferromagnetic", "kind_of_order_is_decided_in_this_method": false, "net_moment_μB_per_formula_unit": 0.72, "formation_energy_with_spin_orbit_eV_per_atom": 0.025, "band_gap_with_spin_orbit_eV": 0.0, "states_at_fermi_level_with_spin_orbit_per_eV_per_atom": 0.48, "dimensions_of_bonding": 3, "is_polar": false, "nearest_neighbours_Å": {"Co–Sn": 2.48, "Hf–Co": 3.0}, "neighbours": {"Hf": "4 Co at 3.00 Å and 12 Sn (4 at 3.08, 4 at 3.29 and 4 at 3.71 Å)", "Co": "6 Sn at 2.48 to 2.65 Å, 2 Co at 2.74 Å and 1 Hf at 3.00 Å", "Sn1": "4 Co at 2.48 Å, 4 Sn at 3.16 Å and 2 Hf at 3.29 Å", "Sn2": "4 Co (1 at 2.49, 1 at 2.62 and 2 at 2.65 Å), 3 Sn (1 at 3.02 and 2 at 3.16 Å) and 2 Hf at 3.08 and 3.71 Å [6 more Sn at 3.55 to 3.64 Å]"}, "lowest_mixture_of_other_formulas": [{"formula": "Sn", "share_of_atoms": 0.455}, {"formula": "Co2HfSn", "space_group": "Fm-3m", "share_of_atoms": 0.364, "formation_energy_eV_per_atom": -0.39, "structure_is_from": "the Materials Project"}, {"formula": "Co", "share_of_atoms": 0.182}], "energy_above_that_mixture_meV_per_atom": 165}, "structure": {"cell": {"a": 6.57, "c": 9.32}, "sites": [["Hf", "2a", 0, 0, 0], ["Co", "8i", 0.1847, 0.1847, 0.4316], ["Sn", "4c", 0, 0.5, 0], ["Sn", "8i", 0.1623, 0.1623, 0.7124]], "relaxed_in": "r²SCAN", "before_relaxation": {"source": "a calculated one from the Alexandria database", "space_group": "I-42m", "cell": {"a": 6.617, "c": 9.408}, "sites": [["Hf", "2a", 0, 0, 0], ["Co", "8i", 0.1834, 0.1834, 0.432], ["Sn", "4c", 0, 0.5, 0], ["Sn", "8i", 0.1635, 0.1635, 0.7133]]}}, "notes_on_the_results": {"notes": ["The magnetic order is undecided, since the lowest states are too close to rank with confidence. DFT often gives a metal weak moments that the real one lacks, so this one's may not be real."]}, "run_times": {"relaxation_and_ground_state": ["The learned potential PET-OMat, first guess at the structure, which DFT may not use (11 atoms): 9 s on 4 vCPUs (AMD EPYC).", "r²SCAN single point, 6 runs (11 atoms): from 15 s (200 k-points, light settings) to 94 s (200 k-points, spin-polarised, light settings) on 4 vCPUs (AMD EPYC), summing to 3.7 min.", "r²SCAN single point, 7 runs (spin-polarised): from 20 s (11 atoms, 432 k-points) to 86 s (22 atoms, 108 k-points, light settings) on 16 vCPUs, summing to 5.7 min.", "r²SCAN relaxation (11 atoms, 192 k-points, spin-polarised, 6 steps): 24 s on 16 vCPUs (AMD EPYC).", "r²SCAN single point with band energies (11 atoms, 432 k-points, bands at 106 k-points, spin-polarised): 59 s on 16 vCPUs (Intel Xeon).", "r²SCAN single point with density of states (11 atoms, 5×5×5 k-mesh, 10×10×10 k-mesh for the density of states, spin-polarised): 14 s on 16 vCPUs (AMD EPYC).", "r²SCAN+SOC single point with density of states (11 atoms, 5×5×5 k-mesh, 10×10×10 k-mesh for the density of states): 42 s on 16 vCPUs (AMD EPYC).", "Together these used 2.4 vCPU-hours."]}}